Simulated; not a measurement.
{"series": "ZrO2, in a cell of 32 formula units, as a film at -3% strain", "what_changes": "the film's plane", "about": "These values are gathered from the members' own records, and the series may have further members that aren't given here. A pair of members is compared in the methods that have both. The methods disagree on it if two put it in opposite orders, each by more than any stated margin, and it's otherwise too close to tell if one is within that margin. Signs are counted likewise. A percentage is null where the mean size is within the margin. Agreement between methods doesn't show that they're right.", "quantities": [{"quantity": "the monoclinic (P2₁/c) phase's energy over that of the polar phase in the film's named orientation, in meV per formula unit", "methods_and_checks": ["DFT, from structures that the learned potential PET-MAD proposed. Each semilocal functional has its own relaxations, and any other method is a single point on those of r²SCAN+rVV10. A film is a bulk cell, strained from its own composition's stress-free polar phase. This phase takes its lowest orientation on that plane in r²SCAN+rVV10, while the polar one that it's set against isn't turned. The other methods mostly keep that orientation, which needn't be their lowest. The nearest checks against measurements follow, for r²SCAN+rVV10. The tetragonal phase's energy over the monoclinic's at 0 K, against the heats of that change in hot HfO2 and ZrO2: 28% too high on 2 values (mark 30%); the change is 98% off. This missed our marks. Whether the dopants with which one lab found a high remanent polarisation (Y, La, Sr, Ba, Nd, Sm and Er) favour polar over monoclinic HfO2, at 6.25%, more than those with a low one (Al, Ga, In, Mg, Co and Ni): 42 of 42 pairs go the right way. This met our marks. The order within either group wasn't tested. Which way HfO2's phases move with more Y, Sr, Ba, Mg or Ce, against experiment: 5 of 6 go the right way. This met our marks. The wrong one is Mg's."], "members": [{"member": "(001)", "r²SCAN+rVV10": -27.4, "r²SCAN": -43.0, "PBEsol": -42.8, "LDA": -28.7, "HSE06": -49.7, "RPA@r²SCAN": -27.5}, {"member": "(111)", "note": "Its own record lists a doubt. In r²SCAN, the monoclinic phase relaxed to a structure nearer to the tetragonal phase. In PBEsol, the monoclinic phase relaxed to a structure nearer to the tetragonal phase.", "r²SCAN+rVV10": 10.6, "LDA": 13.6, "HSE06": -9.3}, {"member": "(011)", "r²SCAN+rVV10": -84.4, "r²SCAN": -100.9, "PBEsol": -94.4, "LDA": -80.2, "HSE06": -114.7}, {"member": "(101)", "note": "Its own record lists a doubt. The cell that is listed as the monoclinic phase is strongly distorted, and lies 39% of the way to the tetragonal phase.", "r²SCAN": -19.0, "PBEsol": -10.6, "LDA": 3.6, "HSE06": -33.0}]}, {"quantity": "the tetragonal (P4₂/nmc) phase's energy over that of the polar phase in the film's named orientation, in meV per formula unit", "methods_and_checks": ["DFT, from structures that the learned potential PET-MAD proposed. Each semilocal functional has its own relaxations, and any other method is a single point on those of r²SCAN+rVV10. A film is a bulk cell, strained from its own composition's stress-free polar phase. This phase takes its lowest orientation on that plane in r²SCAN+rVV10, while the polar one that it's set against isn't turned. The other methods mostly keep that orientation, which needn't be their lowest. The nearest checks against measurements follow, for r²SCAN+rVV10. The tetragonal phase's energy over the monoclinic's at 0 K, against the heats of that change in hot HfO2 and ZrO2: 28% too high on 2 values (mark 30%); the change is 98% off. This missed our marks. Whether the dopants with which one lab found a high remanent polarisation (Y, La, Sr, Ba, Nd, Sm and Er) favour polar over monoclinic HfO2, at 6.25%, more than those with a low one (Al, Ga, In, Mg, Co and Ni): 42 of 42 pairs go the right way. This met our marks. The order within either group wasn't tested. Which way HfO2's phases move with more Y, Sr, Ba, Mg or Ce, against experiment: 5 of 6 go the right way. This met our marks. The wrong one is Mg's."], "members": [{"member": "(001)", "r²SCAN+rVV10": -11.4, "r²SCAN": -7.3, "PBEsol": -11.6, "LDA": -30.6, "HSE06": -6.6, "RPA@r²SCAN": -7.3}, {"member": "(111)", "note": "Its own record lists a doubt. The cell that is listed as tetragonal is so only on average. It has distorted with the cell's own period, and only 0% of the Hf and Zr that could have eight bonds keep them. An undistorted tetragonal phase would lie higher.", "r²SCAN+rVV10": -32.5, "r²SCAN": -43.3, "PBEsol": -40.7, "LDA": -35.5, "HSE06": -47.2}, {"member": "(011)", "note": "Its own record lists a doubt. In r²SCAN, the tetragonal phase distorted past our own limits for counting it as that phase.", "r²SCAN+rVV10": -18.8, "PBEsol": -18.9, "LDA": -33.8, "HSE06": -16.0}, {"member": "(101)", "r²SCAN+rVV10": 19.8, "r²SCAN": 22.1, "PBEsol": 17.3, "LDA": -0.2, "HSE06": 20.2}], "agreement": {"margin": 2.0, "all methods": {"on_each_member's_sign": {"agree": 3, "disagree": 0, "too_close_to_tell": 1}, "on_each_pair's_order": {"agree": 5, "disagree": 0, "too_close_to_tell": 1}}, "PBEsol against r²SCAN+rVV10": {"on_each_member's_sign": {"agree": 4, "disagree": 0}, "on_each_pair's_order": {"agree": 6, "disagree": 0}, "mean_difference": -2.75, "mean_absolute_difference_as_percent_of_the_mean_size": 13.3, "mean_absolute_difference_in_changes_between_members_as_percent_of_their_mean_size": 16.2}, "LDA against r²SCAN+rVV10": {"on_each_member's_sign": {"agree": 3, "disagree": 0, "too_close_to_tell": 1}, "on_each_pair's_order": {"agree": 5, "disagree": 0, "too_close_to_tell": 1}, "mean_difference": -14.3, "mean_absolute_difference_as_percent_of_the_mean_size": 69.3, "mean_absolute_difference_in_changes_between_members_as_percent_of_their_mean_size": 33.6}, "HSE06 against r²SCAN+rVV10": {"on_each_member's_sign": {"agree": 4, "disagree": 0}, "on_each_pair's_order": {"agree": 6, "disagree": 0}, "mean_difference": -1.68, "mean_absolute_difference_as_percent_of_the_mean_size": 27.5, "mean_absolute_difference_in_changes_between_members_as_percent_of_their_mean_size": 37.1}, "r²SCAN against r²SCAN+rVV10": {"on_each_member's_sign": {"agree": 3, "disagree": 0}, "on_each_pair's_order": {"agree": 3, "disagree": 0}, "mean_difference": -1.47, "mean_absolute_difference_as_percent_of_the_mean_size": 27.0, "mean_absolute_difference_in_changes_between_members_as_percent_of_their_mean_size": 28.5}}}, {"quantity": "the best-oriented polar phase's energy over that of the polar phase in the film's named orientation, in meV per formula unit", "methods_and_checks": ["DFT, from structures that the learned potential PET-MAD proposed. Each semilocal functional has its own relaxations, and any other method is a single point on those of r²SCAN+rVV10. A film is a bulk cell, strained from its own composition's stress-free polar phase. This phase takes its lowest orientation on that plane in r²SCAN+rVV10, while the polar one that it's set against isn't turned. The other methods mostly keep that orientation, which needn't be their lowest. The nearest checks against measurements follow, for r²SCAN+rVV10. The tetragonal phase's energy over the monoclinic's at 0 K, against the heats of that change in hot HfO2 and ZrO2: 28% too high on 2 values (mark 30%); the change is 98% off. This missed our marks. Whether the dopants with which one lab found a high remanent polarisation (Y, La, Sr, Ba, Nd, Sm and Er) favour polar over monoclinic HfO2, at 6.25%, more than those with a low one (Al, Ga, In, Mg, Co and Ni): 42 of 42 pairs go the right way. This met our marks. The order within either group wasn't tested. Which way HfO2's phases move with more Y, Sr, Ba, Mg or Ce, against experiment: 5 of 6 go the right way. This met our marks. The wrong one is Mg's."], "members": [{"member": "(001)", "r²SCAN+rVV10": -64.9, "r²SCAN": -62.1, "PBEsol": -61.6, "LDA": -65.4, "HSE06": -59.0, "RPA@r²SCAN": -54.9}, {"member": "(111)", "r²SCAN+rVV10": -0.8, "r²SCAN": -0.8, "PBEsol": -0.7, "LDA": -0.6, "HSE06": -0.7}, {"member": "(011)", "r²SCAN+rVV10": 0.0, "r²SCAN": 0.0, "PBEsol": 0.0, "LDA": 0.0, "HSE06": 0.0}, {"member": "(101)", "r²SCAN+rVV10": 0.0, "r²SCAN": 0.0, "PBEsol": 0.0, "LDA": 0.0, "HSE06": 0.0}], "agreement": {"margin": 2.0, "all methods": {"on_each_member's_sign": {"agree": 1, "disagree": 0, "too_close_to_tell": 3}, "on_each_pair's_order": {"agree": 3, "disagree": 0, "too_close_to_tell": 3}}, "r²SCAN against r²SCAN+rVV10": {"on_each_member's_sign": {"agree": 1, "disagree": 0, "too_close_to_tell": 3}, "on_each_pair's_order": {"agree": 3, "disagree": 0, "too_close_to_tell": 3}, "mean_difference": 0.7, "mean_absolute_difference_as_percent_of_the_mean_size": 4.3, "mean_absolute_difference_in_changes_between_members_as_percent_of_their_mean_size": 4.3}, "PBEsol against r²SCAN+rVV10": {"on_each_member's_sign": {"agree": 1, "disagree": 0, "too_close_to_tell": 3}, "on_each_pair's_order": {"agree": 3, "disagree": 0, "too_close_to_tell": 3}, "mean_difference": 0.85, "mean_absolute_difference_as_percent_of_the_mean_size": 5.2, "mean_absolute_difference_in_changes_between_members_as_percent_of_their_mean_size": 5.1}, "LDA against r²SCAN+rVV10": {"on_each_member's_sign": {"agree": 1, "disagree": 0, "too_close_to_tell": 3}, "on_each_pair's_order": {"agree": 3, "disagree": 0, "too_close_to_tell": 3}, "mean_difference": -0.075, "mean_absolute_difference_as_percent_of_the_mean_size": 1.1, "mean_absolute_difference_in_changes_between_members_as_percent_of_their_mean_size": 1.1}, "HSE06 against r²SCAN+rVV10": {"on_each_member's_sign": {"agree": 1, "disagree": 0, "too_close_to_tell": 3}, "on_each_pair's_order": {"agree": 3, "disagree": 0, "too_close_to_tell": 3}, "mean_difference": 1.5, "mean_absolute_difference_as_percent_of_the_mean_size": 9.1, "mean_absolute_difference_in_changes_between_members_as_percent_of_their_mean_size": 9.1}}}, {"quantity": "the polar phase's gap, in eV", "methods_and_checks": ["DFT, from structures that the learned potential PET-MAD proposed. Each semilocal functional has its own relaxations, and any other method is a single point on those of r²SCAN+rVV10. A film is a bulk cell, strained from its own composition's stress-free polar phase. The gap counts a defect's level. The nearest checks against measurements follow. The HSE06 gap, against a film of Hf0.5Zr0.5O2: 6% too high on 1 value (mark 10%). This met our marks."], "members": [{"member": "(001)", "r²SCAN+rVV10": 4.29, "r²SCAN": 4.31, "PBEsol": 3.74, "LDA": 3.77, "HSE06": 5.42, "G₀W₀@r²SCAN": 5.71}, {"member": "(111)", "r²SCAN+rVV10": 4.46, "r²SCAN": 4.45, "PBEsol": 3.91, "LDA": 3.95, "HSE06": 5.58}, {"member": "(011)", "r²SCAN+rVV10": 4.44, "r²SCAN": 4.42, "PBEsol": 3.88, "LDA": 3.91, "HSE06": 5.56}, {"member": "(101)", "r²SCAN+rVV10": 4.4, "r²SCAN": 4.39, "PBEsol": 3.85, "LDA": 3.88, "HSE06": 5.52}], "agreement": {"margin": 0.03, "all methods": {"on_each_member's_sign": {"agree": 4, "disagree": 0}, "on_each_pair's_order": {"agree": 4, "disagree": 0, "too_close_to_tell": 2}}, "r²SCAN against r²SCAN+rVV10": {"on_each_member's_sign": {"agree": 4, "disagree": 0}, "on_each_pair's_order": {"agree": 4, "disagree": 0, "too_close_to_tell": 2}, "mean_difference": -0.005, "mean_absolute_difference_as_percent_of_the_mean_size": 0.3, "mean_absolute_difference_in_changes_between_members_as_percent_of_their_mean_size": 21.8}, "PBEsol against r²SCAN+rVV10": {"on_each_member's_sign": {"agree": 4, "disagree": 0}, "on_each_pair's_order": {"agree": 4, "disagree": 0, "too_close_to_tell": 2}, "mean_difference": -0.553, "mean_absolute_difference_as_percent_of_the_mean_size": 12.6, "mean_absolute_difference_in_changes_between_members_as_percent_of_their_mean_size": 5.5}, "LDA against r²SCAN+rVV10": {"on_each_member's_sign": {"agree": 4, "disagree": 0}, "on_each_pair's_order": {"agree": 4, "disagree": 0, "too_close_to_tell": 2}, "mean_difference": -0.52, "mean_absolute_difference_as_percent_of_the_mean_size": 11.8, "mean_absolute_difference_in_changes_between_members_as_percent_of_their_mean_size": 10.9}, "HSE06 against r²SCAN+rVV10": {"on_each_member's_sign": {"agree": 4, "disagree": 0}, "on_each_pair's_order": {"agree": 5, "disagree": 0, "too_close_to_tell": 1}, "mean_difference": 1.12, "mean_absolute_difference_as_percent_of_the_mean_size": 25.5, "mean_absolute_difference_in_changes_between_members_as_percent_of_their_mean_size": 5.5}}}, {"quantity": "the barrier to uniform reversal by the tetragonal structure, in meV per formula unit", "methods_and_checks": ["DFT, from structures that the learned potential PET-MAD proposed. Each semilocal functional has its own relaxations, and any other method is a single point on those of r²SCAN+rVV10. A film is a bulk cell, strained from its own composition's stress-free polar phase. A barrier is its top over the starting state, so it leaves out the larger climb from any lower structure on the way. Barriers have no measured values. The nearest checks against measurements follow, for r²SCAN+rVV10. The steepest slope of a uniform reversal's energy against its polarisation, on the route where it's least, against the coercive fields along c of (111) HfO2 films with Ce, Y or Zr: 7.7 times as large on 5 values (mark 50%). This missed our marks. Films switch by nuclei and moving walls."], "members": [{"member": "(001)", "r²SCAN+rVV10": 49.2, "r²SCAN": 48.1, "PBEsol": 44.8, "LDA": 39.1, "HSE06": 43.9, "RPA@r²SCAN": 48.0}, {"member": "(111)", "note": "Its own record lists a doubt. In r²SCAN+rVV10 the band by the tetragonal structure passes through a structure 24 meV per formula unit below both polar states. The barrier that is given counts from the start, and the climb out of that structure is larger.", "r²SCAN+rVV10": 23.6, "r²SCAN": 18.8, "PBEsol": 21.7, "LDA": 22.8, "HSE06": 15.5}, {"member": "(011)", "r²SCAN+rVV10": 31.2, "r²SCAN": 29.7, "PBEsol": 28.5, "LDA": 24.2, "HSE06": 27.4}, {"member": "(101)", "note": "Its own record lists a doubt. In r²SCAN the band by the tetragonal structure falls into another phase, and has its top between two forms of that, so its top (23.4 meV per formula unit) isn't counted as this route's barrier.", "r²SCAN+rVV10": 29.1, "PBEsol": 26.7, "LDA": 34.3, "HSE06": 20.2}], "agreement": {"margin": 2.0, "all methods": {"on_each_member's_sign": {"agree": 4, "disagree": 0}, "on_each_pair's_order": {"agree": 4, "disagree": 1, "too_close_to_tell": 1}}, "PBEsol against r²SCAN+rVV10": {"on_each_member's_sign": {"agree": 4, "disagree": 0}, "on_each_pair's_order": {"agree": 5, "disagree": 0, "too_close_to_tell": 1}, "mean_difference": -2.85, "mean_absolute_difference_as_percent_of_the_mean_size": 8.6, "mean_absolute_difference_in_changes_between_members_as_percent_of_their_mean_size": 9.9}, "LDA against r²SCAN+rVV10": {"on_each_member's_sign": {"agree": 4, "disagree": 0}, "on_each_pair's_order": {"agree": 4, "disagree": 1, "too_close_to_tell": 1}, "mean_difference": -3.18, "mean_absolute_difference_as_percent_of_the_mean_size": 17.4, "mean_absolute_difference_in_changes_between_members_as_percent_of_their_mean_size": 66.0}, "HSE06 against r²SCAN+rVV10": {"on_each_member's_sign": {"agree": 4, "disagree": 0}, "on_each_pair's_order": {"agree": 6, "disagree": 0}, "mean_difference": -6.53, "mean_absolute_difference_as_percent_of_the_mean_size": 19.6, "mean_absolute_difference_in_changes_between_members_as_percent_of_their_mean_size": 22.9}, "r²SCAN against r²SCAN+rVV10": {"on_each_member's_sign": {"agree": 3, "disagree": 0}, "on_each_pair's_order": {"agree": 3, "disagree": 0}, "mean_difference": -2.47, "mean_absolute_difference_as_percent_of_the_mean_size": 7.1, "mean_absolute_difference_in_changes_between_members_as_percent_of_their_mean_size": 14.5}}}, {"quantity": "the barrier to uniform reversal across the cation planes, in meV per formula unit", "methods_and_checks": ["DFT, from structures that the learned potential PET-MAD proposed. Each semilocal functional has its own relaxations, and any other method is a single point on those of r²SCAN+rVV10. A film is a bulk cell, strained from its own composition's stress-free polar phase. A barrier is its top over the starting state, so it leaves out the larger climb from any lower structure on the way. Barriers have no measured values. The nearest checks against measurements follow, for r²SCAN+rVV10. The steepest slope of a uniform reversal's energy against its polarisation, on the route where it's least, against the coercive fields along c of (111) HfO2 films with Ce, Y or Zr: 7.7 times as large on 5 values (mark 50%). This missed our marks. Films switch by nuclei and moving walls."], "members": [{"member": "(001)", "note": "Its own record lists a doubt. In r²SCAN the band across the cation planes settled on another way than in r²SCAN+rVV10, so its top (102.0 meV per formula unit) isn't counted as this route's barrier. In LDA the band across the cation planes settled on another way than in r²SCAN+rVV10, so its top (97.7 meV per formula unit) isn't counted as this route's barrier.", "r²SCAN+rVV10": 113.5, "PBEsol": 120.6, "HSE06": 139.8, "RPA@r²SCAN": 137.0}, {"member": "(111)", "r²SCAN+rVV10": 98.9, "r²SCAN": 113.3, "PBEsol": 106.4, "LDA": 100.8, "HSE06": 133.9}, {"member": "(011)", "r²SCAN+rVV10": 113.0, "r²SCAN": 127.1, "PBEsol": 121.6, "LDA": 117.5, "HSE06": 147.8}, {"member": "(101)", "r²SCAN+rVV10": 92.6, "r²SCAN": 106.8, "PBEsol": 99.5, "LDA": 93.0, "HSE06": 127.8}], "agreement": {"margin": 2.0, "all methods": {"on_each_member's_sign": {"agree": 4, "disagree": 0}, "on_each_pair's_order": {"agree": 5, "disagree": 0, "too_close_to_tell": 1}}, "PBEsol against r²SCAN+rVV10": {"on_each_member's_sign": {"agree": 4, "disagree": 0}, "on_each_pair's_order": {"agree": 5, "disagree": 0, "too_close_to_tell": 1}, "mean_difference": 7.52, "mean_absolute_difference_as_percent_of_the_mean_size": 7.2, "mean_absolute_difference_in_changes_between_members_as_percent_of_their_mean_size": 7.2}, "HSE06 against r²SCAN+rVV10": {"on_each_member's_sign": {"agree": 4, "disagree": 0}, "on_each_pair's_order": {"agree": 5, "disagree": 0, "too_close_to_tell": 1}, "mean_difference": 32.8, "mean_absolute_difference_as_percent_of_the_mean_size": 31.4, "mean_absolute_difference_in_changes_between_members_as_percent_of_their_mean_size": 35.0}, "r²SCAN against r²SCAN+rVV10": {"on_each_member's_sign": {"agree": 3, "disagree": 0}, "on_each_pair's_order": {"agree": 3, "disagree": 0}, "mean_difference": 14.2, "mean_absolute_difference_as_percent_of_the_mean_size": 14.0, "mean_absolute_difference_in_changes_between_members_as_percent_of_their_mean_size": 1.5}, "LDA against r²SCAN+rVV10": {"on_each_member's_sign": {"agree": 3, "disagree": 0}, "on_each_pair's_order": {"agree": 3, "disagree": 0}, "mean_difference": 2.27, "mean_absolute_difference_as_percent_of_the_mean_size": 2.2, "mean_absolute_difference_in_changes_between_members_as_percent_of_their_mean_size": 20.1}}}, {"quantity": "the barrier on the lowest free path found, in meV per formula unit", "methods_and_checks": ["DFT, from structures that the learned potential PET-MAD proposed. Each semilocal functional has its own relaxations, and any other method is a single point on those of r²SCAN+rVV10. A film is a bulk cell, strained from its own composition's stress-free polar phase. A barrier is its top over the starting state, so it leaves out the larger climb from any lower structure on the way. On a free path the rows of atoms needn't reverse in step, so its barrier depends on the cell's size. The main method is r²SCAN+rVV10. The other methods have only the saddle that is highest in the main one. Barriers have no measured values. The nearest checks against measurements follow, for r²SCAN+rVV10. The steepest slope of a uniform reversal's energy against its polarisation, on the route where it's least, against the coercive fields along c of (111) HfO2 films with Ce, Y or Zr: 7.7 times as large on 5 values (mark 50%). This missed our marks. Films switch by nuclei and moving walls."], "members": [{"member": "(001)", "note": "Its own record lists a doubt. In PET-MAD the free path passes through a structure 38 meV per formula unit below both polar states. The barrier that is given counts from the start, and the climb out of that structure is larger.", "r²SCAN+rVV10": 26.8, "r²SCAN": 30.4, "PBEsol": 27.2, "LDA": 28.4, "HSE06": 35.0}, {"member": "(111)", "note": "Its own record lists a doubt. In PET-MAD the free path passes through a structure 22 meV per formula unit below both polar states. The barrier that is given counts from the start, and the climb out of that structure is larger.", "r²SCAN+rVV10": 15.6, "r²SCAN": 17.7, "PBEsol": 15.9, "LDA": 16.1}, {"member": "(011)", "note": "Its own record lists a doubt. In PET-MAD the free path passes through a structure 16 meV per formula unit below both polar states. The barrier that is given counts from the start, and the climb out of that structure is larger.", "r²SCAN+rVV10": 10.7, "r²SCAN": 9.4, "PBEsol": 8.6, "LDA": 6.1, "HSE06": 8.9}, {"member": "(101)", "note": "Its own record lists a doubt. On the free path HSE06 has only a point at the r²SCAN+rVV10 top, and is much lower there. Its own top may lie elsewhere on that path and be higher.", "r²SCAN+rVV10": 29.0, "r²SCAN": 18.5, "PBEsol": 26.6, "LDA": 32.6, "HSE06": 10.9}]}, {"quantity": "the polarisation that reverses by the tetragonal structure, in μC/cm²", "methods_and_checks": ["DFT, from structures that the learned potential PET-MAD proposed. Each semilocal functional has its own relaxations, and any other method is a single point on those of r²SCAN+rVV10. A film is a bulk cell, strained from its own composition's stress-free polar phase. The nearest checks against measurements follow, for r²SCAN+rVV10. The polarisation by the tetragonal route, against spontaneous ones inferred from Y-doped HfO2 films: 12% off on 3 values (mark 20%). This met our marks. That polarisation, against √3 times the remanent one of (111) HfO2 films with Ce, Y or Zr: 2.1 times as large on 5 values (mark 20%); the changes are 46% off; 2 of 2 go the right way. This missed our marks. A remanent value counts only the part of a film that is polar and switches."], "members": [{"member": "(001)", "r²SCAN+rVV10": 64.3, "r²SCAN": 62.9, "PBEsol": 64.4, "LDA": 64.9}, {"member": "(111)", "r²SCAN+rVV10": 60.2, "r²SCAN": 57.9, "PBEsol": 60.5, "LDA": 62.5}, {"member": "(011)", "r²SCAN+rVV10": 59.6, "r²SCAN": 57.8, "PBEsol": 59.6, "LDA": 60.8}, {"member": "(101)", "r²SCAN+rVV10": 60.7, "r²SCAN": 58.5, "PBEsol": 61.2, "LDA": 63.3}], "agreement": {"margin": 0.3, "all methods": {"on_each_member's_sign": {"agree": 4, "disagree": 0}, "on_each_pair's_order": {"agree": 5, "disagree": 0, "too_close_to_tell": 1}}, "r²SCAN against r²SCAN+rVV10": {"on_each_member's_sign": {"agree": 4, "disagree": 0}, "on_each_pair's_order": {"agree": 5, "disagree": 0, "too_close_to_tell": 1}, "mean_difference": -1.93, "mean_absolute_difference_as_percent_of_the_mean_size": 3.1, "mean_absolute_difference_in_changes_between_members_as_percent_of_their_mean_size": 21.2}, "PBEsol against r²SCAN+rVV10": {"on_each_member's_sign": {"agree": 4, "disagree": 0}, "on_each_pair's_order": {"agree": 6, "disagree": 0}, "mean_difference": 0.225, "mean_absolute_difference_as_percent_of_the_mean_size": 0.4, "mean_absolute_difference_in_changes_between_members_as_percent_of_their_mean_size": 11.6}, "LDA against r²SCAN+rVV10": {"on_each_member's_sign": {"agree": 4, "disagree": 0}, "on_each_pair's_order": {"agree": 6, "disagree": 0}, "mean_difference": 1.67, "mean_absolute_difference_as_percent_of_the_mean_size": 2.7, "mean_absolute_difference_in_changes_between_members_as_percent_of_their_mean_size": 48.6}}}, {"quantity": "the polarisation that reverses across the cation planes, in μC/cm²", "methods_and_checks": ["DFT, from structures that the learned potential PET-MAD proposed. Each semilocal functional has its own relaxations, and any other method is a single point on those of r²SCAN+rVV10. A film is a bulk cell, strained from its own composition's stress-free polar phase. The nearest checks against measurements follow, for r²SCAN+rVV10. The polarisation by the tetragonal route, against spontaneous ones inferred from Y-doped HfO2 films: 12% off on 3 values (mark 20%). This met our marks. That polarisation, against √3 times the remanent one of (111) HfO2 films with Ce, Y or Zr: 2.1 times as large on 5 values (mark 20%); the changes are 46% off; 2 of 2 go the right way. This missed our marks. A remanent value counts only the part of a film that is polar and switches."], "members": [{"member": "(001)", "r²SCAN+rVV10": 63.4, "r²SCAN": 64.1, "PBEsol": 63.8, "LDA": 65.4}, {"member": "(111)", "r²SCAN+rVV10": 63.1, "r²SCAN": 64.7, "PBEsol": 63.4, "LDA": 63.2}, {"member": "(011)", "r²SCAN+rVV10": 64.1, "r²SCAN": 65.3, "PBEsol": 64.6, "LDA": 65.3}, {"member": "(101)", "r²SCAN+rVV10": 63.3, "r²SCAN": 64.9, "PBEsol": 63.4, "LDA": 63.1}], "agreement": {"margin": 0.3, "all methods": {"on_each_member's_sign": {"agree": 4, "disagree": 0}, "on_each_pair's_order": {"agree": 2, "disagree": 2, "too_close_to_tell": 2}}, "r²SCAN against r²SCAN+rVV10": {"on_each_member's_sign": {"agree": 4, "disagree": 0}, "on_each_pair's_order": {"agree": 3, "disagree": 0, "too_close_to_tell": 3}, "mean_difference": 1.28, "mean_absolute_difference_as_percent_of_the_mean_size": 2.0, "mean_absolute_difference_in_changes_between_members_as_percent_of_their_mean_size": 100.0}, "PBEsol against r²SCAN+rVV10": {"on_each_member's_sign": {"agree": 4, "disagree": 0}, "on_each_pair's_order": {"agree": 3, "disagree": 0, "too_close_to_tell": 3}, "mean_difference": 0.325, "mean_absolute_difference_as_percent_of_the_mean_size": 0.5, "mean_absolute_difference_in_changes_between_members_as_percent_of_their_mean_size": 41.9}, "LDA against r²SCAN+rVV10": {"on_each_member's_sign": {"agree": 4, "disagree": 0}, "on_each_pair's_order": {"agree": 2, "disagree": 0, "too_close_to_tell": 4}, "mean_difference": 0.775, "mean_absolute_difference_as_percent_of_the_mean_size": 1.4, "mean_absolute_difference_in_changes_between_members_as_percent_of_their_mean_size": 248.4}}}]}